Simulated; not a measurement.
{"formula": "NbCo4Ag", "space_group": "F-43m", "property": "relaxed structure and formation energy", "method": {"name": "r²SCAN", "program": "dft", "known_error": "On magnetic metals in our tests, it missed measured formation enthalpies by 0.08 eV per atom and volumes by 2% on average. Its competing phases and elements may have used any of our builds. Put on one zero, their energies agreed within 0.13 meV per atom in nine of ten, but about one magnetic run in fifty ended in another state."}, "notes": ["A learned potential took the relaxation's first steps, and DFT finished it. No distortion of lower symmetry was looked for, except any that an order of spins or orbitals brings, so the crystal may be unstable against one.", "The hull is built from a list of measured and predicted phases of these elements, in the same method. Most of those were relaxed by a learned potential and then loosely by DFT, which in a few left the potential's cell as it was.", "In our tests the cohesive energies of 22 transition metals missed by 0.4 eV per atom on average, and a compound carries its elements' errors in proportion.", "The states at the Fermi level are averaged over about 0.1 eV.", "The formation energy is relative to bcc Nb, ferromagnetic fcc Co (lower in r²SCAN than its usual form) and fcc Ag.", "Our list of phases has no other structure of this formula, so none was compared.", "r²SCAN puts the magnetic metals Cr, Fe and Co too low in energy beside many of their compounds, so one that has been made can seem unstable, most of all where that element is among its competing phases. In our tests, the formation energies of CoSb, Co₂P, Zr₂Co, HfCo₂, FeGe, FeSi and Cr₃Si lay about 0.1 to 0.2 eV per atom above measured ones, but those of Pt's alloys with Cr or Fe (CrPt₃, FePt, FePt₃ and Fe₃Pt) lay about as far below.", "r²SCAN can give a metal moments that are too large, or that the real one lacks, and can choose the wrong order."], "structure": {"cell": {"a": 6.757}, "sites": [["Nb", "4a", 0, 0, 0], ["Co", "16e", 0.6256, 0.6256, 0.6256], ["Ag", "4c", 0.25, 0.25, 0.25]], "relaxed_in": "r²SCAN", "before_relaxation": {"source": "a calculated one from the Alexandria database", "space_group": "F-43m", "cell": {"a": 6.754}, "sites": [["Nb", "4a", 0, 0, 0], ["Co", "16e", 0.625, 0.625, 0.625], ["Ag", "4c", 0.25, 0.25, 0.25]]}}, "values": {"formation_energy_eV_per_atom": 0.071, "energy_above_hull_meV_per_atom": 114, "cohesive_energy_eV_per_atom": 4.63, "band_gap_eV": 0.0, "states_at_fermi_level_per_eV_per_atom": 1.0, "unenhanced_sommerfeld_coefficient_mJ_per_K2_per_mol_of_atoms": 2.37, "density_g_per_cm3": 9.4, "volume_Å3_per_atom": 12.85, "magnetic_order": "ferrimagnetic", "kind_of_order_is_decided_in_this_method": true, "net_moment_μB_per_formula_unit": 5.83, "dimensions_of_bonding": 3, "is_polar": false, "nearest_neighbours_Å": {"Co–Co": 2.38, "Co–Ag": 2.8, "Nb–Co": 2.8}, "neighbours": {"Nb": "12 Co at 2.80 Å and 4 Ag at 2.93 Å", "Co": "6 Co (3 at 2.38 and 3 at 2.40 Å), 3 Nb at 2.80 Å and 3 Ag at 2.80 Å [icosahedron]", "Ag": "12 Co at 2.80 Å and 4 Nb at 2.93 Å"}, "lowest_mixture_of_other_formulas": [{"formula": "Co", "share_of_atoms": 0.5}, {"formula": "NbCo", "space_group": "Pm-3m", "share_of_atoms": 0.333, "formation_energy_eV_per_atom": -0.127, "structure_is_from": "the Materials Project"}, {"formula": "Ag", "share_of_atoms": 0.167}], "energy_above_that_mixture_meV_per_atom": 114}, "run_times": {"relaxation_and_ground_state": ["The learned potential PET-OMat, first guess at the structure, which DFT may not use (6 atoms): 5 s on 4 vCPUs (AMD EPYC).", "r²SCAN single point (6 atoms, 5×5×5 k-mesh, spin-polarised): 18 s on 4 vCPUs (Intel Xeon).", "r²SCAN relaxation (6 atoms, 8×8×8 k-mesh, spin-polarised, 5 steps): 31 s on 4 vCPUs (Intel Xeon).", "r²SCAN relaxation, 3 runs (spin-polarised): from 32 s to 34 s (both of those: 12 atoms, 256 k-points, 6 steps) on 16 vCPUs (Intel Xeon), summing to 99 s.", "r²SCAN single point, 15 runs: from 5 s (6 atoms, 432 k-points, light settings) to 63 s (12 atoms, 256 k-points, spin-polarised, light settings) on 4 vCPUs (Intel Xeon), summing to 6.8 min.", "r²SCAN single point, 2 runs (12 atoms, spin-polarised): 21 s (216 k-points, light settings) and 62 s (864 k-points) on 16 vCPUs (Intel Xeon).", "r²SCAN single point with band energies (6 atoms, 12×12×12 k-mesh, bands at 108 k-points, spin-polarised): 50 s on 4 vCPUs (Intel Xeon).", "Together these used 83 vCPU-minutes."]}}